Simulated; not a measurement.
{"formula": "SiC", "space_group": "P3m1", "property": "effective masses", "method": {"name": "r²SCAN without spin–orbit coupling or phonons, as the bare bands' conductivity masses, averaged over each edge's carriers at 300 K", "program": "Our DFT code and BoltzTraP2 26.3.1", "known_error": "In our tests against HSE06 with spin–orbit coupling, r²SCAN's mean masses were 8% off for the electrons of 12 semiconductors and 13% off for the holes of nine, which were mostly too light."}, "notes": ["A carrier's mass is the harmonic mean over directions.", "The distance to the next band is the least at one k-point, among the states within 0.1 eV of the edge.", "The remaining notes are on the crystal's structure and ground state.", "The gap in r²SCAN is typically 20 to 30% too narrow, by our tests."], "caution": "The crystal's structure or ground state is in some doubt; see the notes after the results.", "values": {"electron_mass_mₑ": 0.5, "electron_masses_by_direction_mₑ": {"in the ab plane": 0.35, "along c": 2.8}, "electron_density_of_states_mass_mₑ": 1.2, "effective_density_of_conduction_states_at_300_K_per_cm3": 3.4e+19, "conduction_bottom_at": "M", "distance_to_the_next_conduction_band_eV": 0.06, "hole_mass_mₑ": 1.4, "hole_masses_by_direction_mₑ": {"in the ab plane": 1.2, "along c": 2.4}, "hole_density_of_states_mass_mₑ": 2.3, "effective_density_of_valence_states_at_300_K_per_cm3": 8.9e+19, "valence_top_at": "Γ", "distance_to_the_next_valence_band_eV": 0.0}, "measured": ["Measured on SiC (phase not stated): electron mass 0.6 m_e (mean value).", "Measured on SiC (4H, P63mc): electron mass 0.42 m_e (in the basal plane, 298 K).", "Measured on SiC (6H, P63mc): electron mass 2 m_e (along c, M-L direction).", "Measured on SiC (α, wurtzite, P63mc): electron mass 0.6 m_e.", "Measured on SiC (6H, P63mc): electron mass 0.42 m_e (in the basal plane).", "Measured on SiC (4H): electron mass 0.33 m_e (along c, M-L direction).", "Measured on SiC (alpha, wurtzite, P63mc): electron mass 0.6 m_e (300 K).", "Measured on SiC (4H, P63mc): electron mass 0.42 m_e (in the basal plane, 300 K, average perpendicular to c).", "Measured on SiC (α, P63mc): hole mass 1 m_e (weighted average).", "Measured on SiC (4H, P63mc): hole mass 0.66 m_e (in the basal plane).", "Measured on SiC (4H, P63mc): hole mass 1.75 m_e (along c, uppermost valence band, optically detected cyclotron resonance).", "Measured on SiC (phase not stated): hole mass 1 m_e (mean value).", "Measured on SiC (6H, P63mc): hole mass 0.66 m_e (in the basal plane).", "Measured on SiC (4H, P63mc): hole mass 1.75 m_e (along c, 298 K)."], "structure": {"cell": {"a": 3.078, "c": 25.182}, "sites": [["Si", "1a", 0, 0, 0], ["Si", "1a", 0, 0, 0.2001], ["Si", "1a", 0, 0, 0.4001], ["Si", "1a", 0, 0, 0.6002], ["Si", "1b", "1/3", "2/3", 0.1001], ["Si", "1b", "1/3", "2/3", 0.5002], ["Si", "1b", "1/3", "2/3", 0.8001], ["Si", "1c", "2/3", "1/3", 0.3001], ["Si", "1c", "2/3", "1/3", 0.7001], ["Si", "1c", "2/3", "1/3", 0.9001], ["C", "1a", 0, 0, 0.075], ["C", "1a", 0, 0, 0.275], ["C", "1a", 0, 0, 0.4751], ["C", "1a", 0, 0, 0.6752], ["C", "1b", "1/3", "2/3", 0.1753], ["C", "1b", "1/3", "2/3", 0.5754], ["C", "1b", "1/3", "2/3", 0.8753], ["C", "1c", "2/3", "1/3", 0.3753], ["C", "1c", "2/3", "1/3", 0.775], ["C", "1c", "2/3", "1/3", 0.9751]], "relaxed_in": "r²SCAN", "starting_structure": "a measured one from the Crystallography Open Database"}, "ground_state": {"method": "r²SCAN", "program": "our DFT code", "energy_above_hull_meV_per_atom": 0, "magnetic_order": "none"}, "notes_on_the_results": {"notes": ["Two bands meet at the valence top.", "The remaining notes are on the crystal's structure and ground state.", "Another structure of this formula is level with the crystal within the error of its estimate. The estimate rests on a stored DFT result in VASP's r²SCAN, shifted by a fit to the scale of our DFT code's r²SCAN. Only the shift depends on a structure that a learned potential relaxed."]}, "run_times": {"this_property": ["Our DFT code, r²SCAN single point with band energies (20 atoms, 64 k-points, bands at 42 k-points): 10 s on 4 vCPUs (AMD EPYC).", "Our DFT code, r²SCAN single point with band energies, 5 runs (20 atoms, 64 k-points): from 12 s (bands at 126 k-points) to 28 s (bands at 320 k-points) on 16 vCPUs, summing to 91 s.", "BoltzTraP2, band interpolation and Boltzmann transport (20 atoms, 13 bands, 457 irreducible k-points): 64 s on 4 vCPUs (AMD EPYC).", "Together these used 29 vCPU-minutes."]}}